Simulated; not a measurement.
{"formula": "CaTi2TeO8", "space_group": "C2/m", "property": "effective masses", "method": {"name": "r²SCAN without spin–orbit coupling or phonons, as the bare bands' conductivity masses, averaged over each edge's carriers at 300 K", "program": "The DFT code and BoltzTraP2 26.3.1", "known_error": "In our tests against HSE06 with spin–orbit coupling, r²SCAN's mean masses were 8% off for the electrons of 12 semiconductors and 13% off for the holes of nine, which were mostly too light."}, "notes": ["A carrier's mass is the harmonic mean over directions.", "The distance to the next band is the least at one k-point, among the states within 0.1 eV of the edge.", "Coordinates of k are in the reciprocal axes of the conventional cell.", "The remaining notes are on the crystal's structure and ground state.", "The gap in r²SCAN is typically 20 to 30% too narrow, by our tests."], "caution": "Some of these results are doubtful; see the notes after them.", "values": {"electron_mass_mₑ": 1.4, "electron_masses_by_direction_mₑ": {"along b": 0.95, "along a": 1.0, "normal to the ab plane": 8.0}, "electron_density_of_states_mass_mₑ": 2.7, "effective_density_of_conduction_states_at_300_K_per_cm3": 1.1e+20, "conduction_bottom_at": "near k = (0.92, 0, −0.25)", "distance_to_the_next_conduction_band_eV": 0.67, "hole_mass_mₑ": 2.1, "hole_masses_by_direction_mₑ": {"along b": 1.8, "at 13° from the normal to the bc plane": 2.0, "at 13° from c": 2.8}, "hole_density_of_states_mass_mₑ": 2.1, "effective_density_of_valence_states_at_300_K_per_cm3": 7.5e+19, "valence_top_at": "Γ", "distance_to_the_next_valence_band_eV": 0.5}, "structure": {"cell": {"a": 7.093, "b": 6.32, "c": 6.528, "beta": 96.23}, "sites": [["Ca", "2a", 0, 0, 0], ["Ti", "4i", 0.4516, 0, 0.7687], ["Te", "2c", 0, 0, 0.5], ["O", "4i", 0.2705, 0, 0.5304], ["O", "4i", 0.3267, 0, 0.9899], ["O", "8j", 0.0052, 0.2092, 0.7156]], "relaxed_in": "r²SCAN", "starting_structure": "a calculated one from the Alexandria database"}, "ground_state": {"method": "r²SCAN", "program": "dft", "energy_above_hull_meV_per_atom": 92, "magnetic_order": "none"}, "notes_on_the_results": {"notes": ["HSE06 puts the conduction bottom at zone-boundary point k = (1, 0, 0), so the electrons' masses may differ from these."]}, "run_times": {"this_property": ["r²SCAN single point with band energies, 5 runs (12 atoms, 64 k-points): from 7 s (bands at 320 k-points) to 10 s (bands at 290 k-points) on 16 vCPUs (AMD EPYC), summing to 43 s.", "r²SCAN single point with band energies (12 atoms, 64 k-points, bands at 1 k-point): 10 s on 4 vCPUs (AMD EPYC).", "BoltzTraP2, band interpolation and Boltzmann transport (12 atoms, 2 bands, 621 irreducible k-points): 8 s on 4 vCPUs (AMD EPYC).", "Together these used 13 vCPU-minutes."]}}